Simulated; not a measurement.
{"formula": "TlMgMnTe3", "space_group": "P2_1/m", "property": "electric field gradients and quadrupole couplings", "method": {"name": "r²SCAN+rVV10", "program": "dft", "known_error": "In our tests on 74 crystals, none a known magnet or with a U, 83 quadrupole couplings lay typically 10% from the measured ones, but small ones can be far off, and in four salts with nearly degenerate d orbitals Fe's Mössbauer splittings were mostly 1.6 to 3 times too large."}, "notes": ["The gradients are for atoms at rest. Vzz is the tensor's principal value of largest size. A coupling is the size of eQVzz/h, for the isotope's tabulated quadrupole moment Q (Stone, IAEA, INDC(NDS)-0833, 2021). A site's number counts its element's sites in the structure's order.", "Spin–orbit coupling is left out, which can move the gradients at and beside Tl and Te. In our tests it moved some heavy elements' by next to nothing, and Bi's in Bi₂Se₃ by over half.", "We haven't compared a gradient at Tl with measurement, so the known error doesn't cover it.", "The gradients are those of the magnetic state, whose order, uneven filling of the orbitals or slight distortion can give a site a gradient or an asymmetry that the structure's symmetry forbids. Where it makes a site's atoms differ, the largest is given. An NQR line leaves out the hyperfine field of that order, which would split it.", "The remaining notes are on the crystal's structure and ground state.", "The ground state's band edges weren't searched for again with spin–orbit coupling, so its gap with that may be too wide. The ground state's two gaps alone don't show whether spin–orbit coupling has inverted the bands.", "r²SCAN+rVV10 can choose the wrong magnetic order, or give one to a crystal that really has none."], "caution": "The crystal's structure or ground state is in some doubt; see the notes after the results.", "structure": {"cell": {"a": 7.777, "b": 4.125, "c": 12.054, "beta": 108.25}, "sites": [["Tl", "2e", 0.2042, 0.25, 0.1881], ["Mg", "2e", 0.3964, 0.25, 0.8795], ["Mn", "2e", 0.8352, 0.25, 0.3888], ["Te", "2e", 0.4117, 0.25, 0.6506], ["Te", "2e", 0.7617, 0.25, 0.0343], ["Te", "2e", 0.9452, 0.25, 0.6341]], "relaxed_in": "r²SCAN+rVV10", "starting_structure": "a calculated one from the Alexandria database"}, "values": {"sites": {"Tl": {"Vzz_1e21_V_per_m2": 2.46, "asymmetry": 0.59}, "Mg": {"Vzz_1e21_V_per_m2": -0.98, "asymmetry": 0.57, "isotope": "25Mg", "quadrupole_coupling_size_MHz": 4.73, "highest_NQR_line_MHz": 1.34}, "Mn": {"Vzz_1e21_V_per_m2": 2.0, "asymmetry": 0.58, "Vzz_axis": "towards a neighbouring Te", "isotope": "55Mn", "quadrupole_coupling_size_MHz": 16.0, "highest_NQR_line_MHz": 4.53}, "Te1": {"Vzz_1e21_V_per_m2": -17.6, "asymmetry": 0.33}, "Te2": {"Vzz_1e21_V_per_m2": -10.3, "asymmetry": 0.25}, "Te3": {"Vzz_1e21_V_per_m2": -14.4, "asymmetry": 0.45}}}, "ground_state": {"method": "r²SCAN+rVV10", "program": "dft", "energy_above_hull_meV_per_atom": 58, "magnetic_order": "antiferromagnetic"}, "notes_on_the_results": {"notes": ["By Löwdin's projections, Mn's d orbitals hold 5.42 electrons, and dxy + dx²−y² − (dxz + dyz)/2 − dz² is −0.03, with z along the axis of Vzz. These counts move charge from anions to cations, so they compare only between sites with like neighbours, and to about 0.03 electron. A positive imbalance makes Vzz more positive, but uneven p orbitals, which aren't counted, often outweigh it.", "The remaining notes are on the crystal's structure and ground state.", "Against the structure on which the magnetic orders were first compared, the lowest one's relaxation strains the crystal by up to 2.5% and shifts atoms by up to 0.12 Å.", "Calculated moments can open a gap as narrow as this crystal's in one that is really a metal, as r²SCAN's do in TaSe₂, though a real gap may also be wider."]}, "run_times": {"this_property": ["r²SCAN+rVV10 single point with electric field gradients (24 atoms, 120 k-points, spin-polarised): 1.7 min on 16 vCPUs (Intel Xeon).", "r²SCAN+rVV10 single point (24 atoms, 120 k-points, spin-polarised): 2.2 min on 16 vCPUs (Intel Xeon).", "Together these used 62 vCPU-minutes."]}}